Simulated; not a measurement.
{"step": "Al(CH3)Cl2* → AlCl2* + CH3*", "face": "γ-TiAl(110)", "about": "Part of a network of reactions for the thermal atomic layer deposition of TiAl on itself. The slab was cut from the crystal at rev-vdW-DF2's lattice (a = 2.808, c = 4.064 Å), and is 8.4 Å thick, with its lowest 57% of atoms held and Al outermost. Its indices are those of the usual four-atom cell, whose a is √2 times that one. In rev-vdW-DF2 it had the lowest surface energy, by only 1 to 3%, of 8 endings of 5 low-index faces that aren't polar, each in its smallest cell, at chemical potentials midway between those of the film's equilibria with its two neighbouring solids. In rev-vdW-DF2's tests of this slab with Cl, CO and an adatom, a finer k-mesh than the energies' moved an energy of adsorption by up to 0.02 eV (1.3%), a wider cell (where the site was the same) by 0.02 eV (1.4%), and more held layers by 0.09 eV (6.0%), where the percentages are of those energies' mean size. The film is taken to be this form of the crystal, though it may grow in another, or be amorphous. The clean slab has no moment in rev-vdW-DF2, but r²SCAN+rVV10 has a magnetic state that is 5 meV an atom lower, which isn't used.", "method": "Plane-wave PAW DFT in our DFT code. rev-vdW-DF2 made the structures and vibrations, from starts that learned potentials proposed, and r²SCAN+rVV10, optB88-vdW and RPBE are single points on those structures. optB88-vdW is close kin to rev-vdW-DF2, so their agreement shows little, and RPBE has no dispersion, so it binds large fragments too weakly. A star marks what is adsorbed. Each fragment is alone in its cell on a clean face, where a film that grows is crowded and rough. Energies are electronic, with no zero-point energy unless they say so. The slab is Al48Ti36, with its lowest 48 atoms held, in a cell of 1.37 nm² by 25 Å, with a dipole correction. Its k-mesh is 2×2 shifted for structures and 3×3 for energies, which are extrapolated from a Gaussian smearing of 0.2 eV. Each energy had a search for lower electronic states. rev-vdW-DF2's also tested for a magnet, and the other methods have spin only where it found one. Wavenumbers are with the slab held still, so by the reduced mass the stretch of a bond to one of its atoms is too low, by up to about half where that atom is much the lighter. Reactants and products are each at their lowest found, and apart, from runs that aren't among those timed here. Free molecules and solids were relaxed in rev-vdW-DF2 too, in cells and meshes of their own, and each method has one cutoff for them and the slab. Atoms count as bonded within 1.22 times the sum of their covalent radii plus 0.1 Å, and hollows of different stacking aren't told apart.", "search": "The learned potential PET-MAD began 18 scans and 40 guesses with the bonds half made, and refined the lowest, which it also tried at 24 other places. Another learned potential climbed from 32 copies of the lowest tops. DFT tried 2 of the lowest paths, and a lower one may exist. Moves between sites and conformers are taken to be faster than the step. One calculator jumped between all these structures, which is the likely cause of any warning on its trajectory's energy.", "known_errors": ["Against 15 barriers of small molecules on Ru, Rh, Ir and NiAl, derived from measurements (three are those of functionals that match molecular beams, one of them RPBE), the mean absolute error was 0.41 eV (46% of the mean size) in rev-vdW-DF2, 0.50 (55%) in r²SCAN+rVV10, 0.35 (39%) in optB88-vdW and 0.16 (18%) in RPBE. On average rev-vdW-DF2 put the 7 from the gas 0.56 eV (77%) too low, the 5 splittings on the surface 0.29 eV (31%) too low and the 3 recombinations 0.28 eV (22%) too high. In rev-vdW-DF2, 29 differences between them of over 0.2 eV (0.87 on average) were 58% off, and 86% had the right sign. So rev-vdW-DF2 missed our pass mark (0.2 eV and 25%, with differences under 50% off and 85% right in sign). RPBE met it. Trends between faces are barely tested. No measured case had a halogen, a precursor or a large ligand, or was on Mo or a silicide.", "In all 26 whole reactions that were checked against tabulated enthalpies (of metal halides, carbonyls and RuO₄), all four methods put the way from the gaseous precursor to the film too far uphill, by a mean 1.6 to 1.9 eV a molecule (47% to 57% of the mean size). Their spread doesn't show this error, and how it's shared among the steps is unknown.", "A random 162 steps were searched again on PET-MAD alone, about three times as hard and from another seed. In rev-vdW-DF2 its top was over 0.1 eV lower (about 14% of a typical barrier) in 24, and that much higher in 11. Only 10 of the lower ones were converged saddles that lead to the products, and those were at most 0.5 eV lower.", "As a test of the program alone, VASP made r²SCAN+rVV10 single points on the same structures for 1099 steps of smaller fragments without spin. Its barriers differed from our DFT code's by a mean 0.004 eV (0.6% of their mean size), and by at most 0.03."], "outcome": "The top is a saddle that was converged on DFT's forces, with a negative curvature along its mode. DFT relaxations from its two sides gave the structures before and after it. Those could stop at 0.05 eV/Å, so either may be a shelf and no true minimum.", "top_above_the_reactants_eV": {"rev-vdW-DF2": 0.37, "r²SCAN+rVV10": 0.38, "optB88-vdW": 0.39, "RPBE": 0.41, "range": "0.04 eV, 10% of their mean size (0.02 eV without RPBE)"}, "top_above_the_free_molecule_eV": {"rev-vdW-DF2": -1.36, "r²SCAN+rVV10": -1.48, "optB88-vdW": -1.34, "RPBE": -0.55, "range": "0.93 eV, 79% of their mean size (0.14 eV without RPBE)", "signs": "agree"}, "reaction_energy_eV": {"rev-vdW-DF2": 0.34, "r²SCAN+rVV10": 0.39, "optB88-vdW": 0.34, "RPBE": 0.24, "range": "0.15 eV, 46% of their mean size (0.05 eV without RPBE)", "signs": "agree"}, "rates": {"about": "By transition-state theory, at kT/h over the highest in free energy of the top and the two sides, with no tunnelling, diffusion or count of equivalent paths. Where two fragments meet, a constant is per site, and is to be multiplied by both coverages. The adsorbate's atoms vibrate harmonically on a rigid slab, with imaginary modes and those under 50 cm⁻¹ raised to that, which understates the entropy of what is loosely bound.", "°C": [200, 300, 400], "forward": {"rev-vdW-DF2_zero_point_change_to_the_top_eV": -0.01, "rev-vdW-DF2_prefactor_over_the_top_at_300_°C_per_s": "1.8e+12", "log10_rate_constant_per_s": {"rev-vdW-DF2": [8.3, 9.0, 9.5], "r²SCAN+rVV10": [8.2, 8.9, 9.4], "optB88-vdW": [8.2, 8.9, 9.4], "RPBE": [8.0, 8.7, 9.3], "range": [0.3, 0.3, 0.2], "range_without_RPBE": [0.1, 0.1, 0.1]}}, "backward": {"rev-vdW-DF2_zero_point_change_to_the_top_eV": 0.01, "rev-vdW-DF2_prefactor_over_the_top_at_300_°C_per_s": "2.5e+11", "log10_rate_constant_per_s": {"rev-vdW-DF2": [11.0, 11.0, 11.1], "r²SCAN+rVV10": [11.4, 11.4, 11.4], "optB88-vdW": [10.8, 10.9, 11.0], "RPBE": [9.6, 9.9, 10.1], "range": [1.8, 1.5, 1.3], "range_without_RPBE": [0.6, 0.5, 0.4]}}, "from_the_gas": {"about": "Of an ideal gas that is trapped at every collision, and then either leaves or takes this step, on 15 sites a nm².", "collisions_per_site_and_s_at_10_Pa": [7600.0, 6900.0, 6400.0], "log10_chance_per_collision": {"rev-vdW-DF2": [0.0, 0.0, 0.0], "r²SCAN+rVV10": [0.0, 0.0, 0.0], "optB88-vdW": [0.0, 0.0, 0.0], "RPBE": [-0.2, -0.6, -1.1], "range": [0.2, 0.6, 1.1], "range_without_RPBE": [0.0, 0.0, 0.0]}}}, "in_rev-vdW-DF2": {"apart": {"Al(CH3)Cl2*": "Al to 4 Al and 1 Ti; Cl to 1 Al (×2)", "AlCl2*": "Al to 4 Al and 1 Ti; Cl to 1 Al (×2)", "CH3*": "C to 1 Al"}, "along_the_path": {"before": {"eV_against_the_top_on_the_structures_mesh": -0.1, "parting_Al1–C2_Å": 2.11, "bonded": "Al to 3 Al and 1 Ti; C to 1 Al; Cl to 1 Al (×2)"}, "top": {"eV_against_the_top_on_the_structures_mesh": 0.0, "parting_Al1–C2_Å": 2.72, "bonded": "Al to 4 Al and 1 Ti; C to 1 Al; Cl to 1 Al (×2)"}, "after": {"eV_against_the_top_on_the_structures_mesh": -0.01, "parting_Al1–C2_Å": 3.11, "bonded": "Al to 4 Al and 1 Ti; C to 1 Al; Cl to 1 Al (×2)"}}, "at_the_top": {"bonds_to_the_slab_Å": {"Al1–Ti(s)": [2.61], "Al1–Al(s)": [2.69, 2.81, 2.86, 2.98], "C2–Al(s)": [2.06], "Cl6–Al(s)": [2.63], "Cl7–Al(s)": [2.71]}, "own_bonds_Å": {"C2–H3": 1.1, "C2–H4": 1.1, "C2–H5": 1.1, "Al1–Cl6": 2.25, "Al1–Cl7": 2.24}, "bader_charge_e": -1.46, "bader_charges_e": {"Al1": 0.97, "C2": -0.74, "H3": 0.01, "H4": -0.01, "H5": -0.0, "Cl6": -0.85, "Cl7": -0.84}, "work_function_eV": {"clean": 4.29, "with_it": 4.63}, "d_band_centre_of_the_bonded_atoms_when_clean_eV": 1.13, "largest_move_of_a_slab_atom_Å": 0.33, "wavenumbers_cm-1": "72i 34 70 79 115 126 149 171 185 217 381 406 420 598 623 1182 1373 1398 2909 2966 3012", "structure_Å": "Al1 0.00 0.00 1.35; C2 -2.07 -1.47 2.34; H3 -2.80 -0.75 2.74; H4 -1.18 -1.43 2.99; H5 -2.47 -2.49 2.48; Cl6 1.57 -0.98 2.63; Cl7 -0.99 1.57 2.59; Ti(s) 0.07 0.09 -1.26; Al(s) 2.17 1.50 -0.03; Al(s) -1.96 1.55 0.06; Al(s) -2.08 -1.34 0.29; Al(s) 2.21 -1.31 0.10"}}, "notes": ["No barrier was sought between the gas and its adsorbed state."], "run_times": ["a search for a fragment's poses with the learned potential PET-MAD (91 atoms): 679 s on 16 vCPUs (AMD EPYC).", "a search for a step's saddles with the learned potential PET-MAD (91 atoms): 1,349 s on 16 vCPUs (Intel Xeon).", "rev-vdW-DF2 search for a saddle and its ends in our DFT code, with the learned potential PET-MAD choosing the steps, 2 runs (91 atoms): 235 to 501 s each on 16 vCPUs (AMD EPYC).", "rev-vdW-DF2 relaxation of a slab in our DFT code (84 atoms): 24 s on 16 vCPUs (AMD EPYC).", "rev-vdW-DF2 single point on a slab in our DFT code, with a search for lower electronic states, 3 runs (84 to 91 atoms): 22 to 308 s each on 16 vCPUs (AMD EPYC).", "r²SCAN+rVV10 single point on a slab in our DFT code, with a search for lower electronic states, 2 runs (84 to 91 atoms): 85 to 369 s each on 16 vCPUs (AMD EPYC, Intel Xeon).", "optB88-vdW single point on a slab in our DFT code, with a search for lower electronic states, 2 runs (84 to 91 atoms): 35 to 63 s each on 16 vCPUs (AMD EPYC).", "RPBE single point on a slab in our DFT code, with a search for lower electronic states, 2 runs (84 to 91 atoms): 26 to 137 s each on 16 vCPUs (AMD EPYC, Intel Xeon).", "searches for saddles and their ends with a learned potential, and not DFT (91 atoms): 40 s on one shared H100.", "rev-vdW-DF2 force constants of an adsorbate by finite differences in our DFT code, 2 runs (91 atoms): 274 to 324 s each on 16 vCPUs (AMD EPYC)."]}